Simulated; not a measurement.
{"material": "amorphous La₀.₆B₀.₄O₁.₅ on GaN", "family": "amorphous insulators on GaN and silicon carbide", "design": {"channel": "GaN", "host": "La", "guest": "B", "share": 0.4, "nitrogen": 0}, "what": "one periodic stack of amorphous La₀.₆B₀.₄O₁.₅ and GaN(0001), with two interfaces", "formula": "Ga120La25B17H18N120O72", "method": "Quenched from the melt with the learned potential PET-MAD, and partly relaxed in r²SCAN with the channel's inner planes held. The barriers use this stack's line-up, HSE06 edges for the channel, and dielectric-dependent PBE0 edges for the vibrating glass. The channel is two mirrored halves, whose backs are capped with hydrogen and face each other across a gap.", "check_against_measurements": {"summary": "Barriers for holes were compared with 18 photoemission values from three groups, mostly of simple oxides on GaN. A change of insulator within one group's values was 0.63 eV off, against 1.03 eV for predicting no change, but among the metal oxides alone it was hardly better than predicting no change. Barriers for electrons failed the same check (1.6 eV off, no better than no change), and oxynitrides, the interface's own dipole and the other properties are unchecked.", "properties": {"barrier for holes": {"bar": "missed, with an error in a change of 0.63 eV, where 0.5 was allowed and predicting no change gives 1.03", "least_change_taken_as_resolved": "0.65 eV"}}, "failed": {"barrier for electrons": "an error in a change of 1.63 eV, against a bar of 0.50 and 1.60 for predicting no change"}}, "known_limit": "Against 12 measured cases on GaN and SiC, ten of this method's conduction edges were within about 0.8 eV, as often high as low. MgO's was about 3 eV too low, and that of an oxide of Al and Ti 1.5 eV too high. So a change in the barrier for electrons between insulators was no better than predicting none.", "caveats": ["By our own rule, a cell is partly crystallised if its cations' strongest Bragg peak is over half a perfect crystal's. Glassy ones have 0.15 to 0.4 of it, and some lie between.", "The hybrid's gaps of these glasses can miss those of real films by about 2 eV either way. Silica's is 9.9 eV against a measured 8.9 (Afanas'ev and Stesmans, 2000), and MgO's barriers on GaN are 2.3 eV for holes and 0.1 for electrons, against a measured 1.2 and 2.8 (Supardan and colleagues, 2019)."], "against_photoemission": "This very pair wasn't compared. In the check's La₂O₃ on GaN, the barrier for holes is 0.97 eV below one group's measured value. This design may miss by another amount.", "quench_ps": 13.8, "partly_crystallised": false, "strongest_bragg_peak_of_the_cations": 0.173, "barriers_ev": {"electrons": 2.075, "holes": 1.176}, "r2scan_gap_at_one_k_point_ev": 2.309, "largest_force_left_ev_angstrom": 0.117, "structure_from_learned_potential": {"lattice_angstrom": [[9.567, 5.524, 0.0], [-9.567, 5.524, 0.0], [0.0, 0.0, 45.914]], "sites_fractional": [["Ga", 0.9966, 0.5018, 0.6127], ["Ga", 0.1631, 0.8397, 0.6096], ["Ga", 0.9922, 0.0175, 0.6101], ["Ga", 0.1734, 0.3424, 0.6143], ["Ga", 0.3411, 0.6671, 0.6104], ["Ga", 0.331, 0.17, 0.6121], ["Ga", 0.5087, 0.4971, 0.6127], ["Ga", 0.6612, 0.8299, 0.6077], ["Ga", 0.5001, 0.9924, 0.6099], ["Ga", 0.663, 0.3242, 0.6119], ["Ga", 0.8377, 0.6774, 0.6097], ["Ga", 0.8402, 0.1556, 0.6092], ["N", 0.1682, 0.6692, 0.5994], ["N", 0.335, 0.0025, 0.598], ["N", 0.1661, 0.1739, 0.598], ["N", 0.3407, 0.5006, 0.5978], ["N", 0.4967, 0.8301, 0.5943], ["N", 0.5007, 0.3291, 0.5969], ["N", 0.6676, 0.6658, 0.5967], ["N", 0.8241, 0.9901, 0.5929], ["N", 0.6714, 0.161, 0.598], ["N", 0.8303, 0.5023, 0.5987], ["N", 0.0008, 0.8471, 0.5966], ["N", 0.0013, 0.3364, 0.5986], ["Ga", 0.1672, 0.6667, 0.5552], ["Ga", 0.334, 0.0011, 0.5548], ["Ga", 0.1671, 0.1682, 0.555], ["Ga", 0.3344, 0.4994, 0.5551], ["Ga", 0.4994, 0.833, 0.553], ["Ga", 0.5001, 0.333, 0.5548], ["Ga", 0.6662, 0.6659, 0.5543], ["Ga", 0.8325, 0.9987, 0.5521], ["Ga", 0.6674, 0.1659, 0.5548], ["Ga", 0.8326, 0.4998, 0.5552], ["Ga", 0.9998, 0.8355, 0.5541], ["Ga", 0.0011, 0.3343, 0.5553], ["N", 0.0, 0.5, 0.5406], ["N", 0.1667, 0.8333, 0.5406], ["N", 0.0, 0.0, 0.5406], ["N", 0.1667, 0.3333, 0.5406], ["N", 0.3333, 0.6667, 0.5406], ["N", 0.3333, 0.1667, 0.5406], ["N", 0.5, 0.5, 0.5406], ["N", 0.6667, 0.8333, 0.5406], ["N", 0.5, 0.0, 0.5406], ["N", 0.6667, 0.3333, 0.5406], ["N", 0.8333, 0.6667, 0.5406], ["N", 0.8333, 0.1667, 0.5406], ["Ga", 0.0, 0.5, 0.498], ["Ga", 0.1667, 0.8333, 0.498], ["Ga", 0.0, 0.0, 0.498], ["Ga", 0.1667, 0.3333, 0.498], ["Ga", 0.3333, 0.6667, 0.498], ["Ga", 0.3333, 0.1667, 0.498], ["Ga", 0.5, 0.5, 0.498], ["Ga", 0.6667, 0.8333, 0.498], ["Ga", 0.5, 0.0, 0.498], ["Ga", 0.6667, 0.3333, 0.498], ["Ga", 0.8333, 0.6667, 0.498], ["Ga", 0.8333, 0.1667, 0.498], ["N", 0.1667, 0.6667, 0.484], ["N", 0.3333, 1.0, 0.484], ["N", 0.1667, 0.1667, 0.484], ["N", 0.3333, 0.5, 0.484], ["N", 0.5, 0.8333, 0.484], ["N", 0.5, 0.3333, 0.484], ["N", 0.6667, 0.6667, 0.484], ["N", 0.8333, 1.0, 0.484], ["N", 0.6667, 0.1667, 0.484], ["N", 0.8333, 0.5, 0.484], ["N", 0.0, 0.8333, 0.484], ["N", 1.0, 0.3333, 0.484], ["Ga", 0.1667, 0.6667, 0.4414], ["Ga", 0.3333, 1.0, 0.4414], ["Ga", 0.1667, 0.1667, 0.4414], ["Ga", 0.3333, 0.5, 0.4414], ["Ga", 0.5, 0.8333, 0.4414], ["Ga", 0.5, 0.3333, 0.4414], ["Ga", 0.6667, 0.6667, 0.4414], ["Ga", 0.8333, 1.0, 0.4414], ["Ga", 0.6667, 0.1667, 0.4414], ["Ga", 0.8333, 0.5, 0.4414], ["Ga", 0.0, 0.8333, 0.4414], ["Ga", 1.0, 0.3333, 0.4414], ["N", 0.0, 0.5, 0.4275], ["N", 0.1667, 0.8333, 0.4275], ["N", 0.0, 0.0, 0.4275], ["N", 0.1667, 0.3333, 0.4275], ["N", 0.3333, 0.6667, 0.4275], ["N", 0.3333, 0.1667, 0.4275], ["N", 0.5, 0.5, 0.4275], ["N", 0.6667, 0.8333, 0.4275], ["N", 0.5, 0.0, 0.4275], ["N", 0.6667, 0.3333, 0.4275], ["N", 0.8333, 0.6667, 0.4275], ["N", 0.8333, 0.1667, 0.4275], ["Ga", 0.0, 0.5, 0.3848], ["Ga", 0.1667, 0.8333, 0.3848], ["Ga", 0.0, 0.0, 0.3848], ["Ga", 0.1667, 0.3333, 0.3848], ["Ga", 0.3333, 0.6667, 0.3848], ["Ga", 0.3333, 0.1667, 0.3848], ["Ga", 0.5, 0.5, 0.3848], ["Ga", 0.6667, 0.8333, 0.3848], ["Ga", 0.5, 0.0, 0.3848], ["Ga", 0.6667, 0.3333, 0.3848], ["Ga", 0.8333, 0.6667, 0.3848], ["Ga", 0.8333, 0.1667, 0.3848], ["N", 0.1667, 0.6667, 0.3709], ["N", 0.3333, 1.0, 0.3709], ["N", 0.1667, 0.1667, 0.3709], ["N", 0.3333, 0.5, 0.3709], ["N", 0.5, 0.8333, 0.3709], ["N", 0.5, 0.3333, 0.3709], ["N", 0.6667, 0.6667, 0.3709], ["N", 0.8333, 1.0, 0.3709], ["N", 0.6667, 0.1667, 0.3709], ["N", 0.8333, 0.5, 0.3709], ["N", 0.0, 0.8333, 0.3709], ["N", 1.0, 0.3333, 0.3709], ["H", 0.3333, 1.0, 0.3487], ["H", 0.1667, 0.1667, 0.3487], ["H", 0.3333, 0.5, 0.3487], ["H", 0.5, 0.8333, 0.3487], ["H", 0.6667, 0.6667, 0.3487], ["H", 0.6667, 0.1667, 0.3487], ["H", 0.8333, 0.5, 0.3487], ["H", 0.0, 0.8333, 0.3487], ["H", 1.0, 0.3333, 0.3487], ["Ga", 0.0015, 0.4985, 0.0006], ["Ga", 0.1721, 0.8339, 0.9994], ["Ga", 0.9999, 0.9973, 0.0019], ["Ga", 0.1589, 0.3212, 0.0022], ["Ga", 0.3227, 0.6547, 0.0003], ["Ga", 0.3336, 0.1676, 0.998], ["Ga", 0.5058, 0.5018, 0.999], ["Ga", 0.6665, 0.8325, 0.0041], ["Ga", 0.4987, 0.0022, 0.0012], ["Ga", 0.662, 0.3257, 0.0038], ["Ga", 0.8335, 0.6645, 0.9973], ["Ga", 0.831, 0.1599, 0.0023], ["N", 0.1641, 0.6637, 0.0146], ["N", 0.3348, 0.0039, 0.0143], ["N", 0.1675, 0.1615, 0.0153], ["N", 0.3306, 0.4924, 0.0131], ["N", 0.4911, 0.8273, 0.0127], ["N", 0.4981, 0.3331, 0.0142], ["N", 0.6698, 0.6662, 0.0143], ["N", 0.835, 0.9973, 0.0163], ["N", 0.6665, 0.1614, 0.0161], ["N", 0.8329, 0.497, 0.0128], ["N", 0.0005, 0.8289, 0.0128], ["N", 0.9964, 0.3304, 0.0143], ["Ga", 0.1665, 0.6669, 0.0568], ["Ga", 0.3333, 0.0012, 0.0564], ["Ga", 0.1675, 0.1657, 0.0571], ["Ga", 0.3336, 0.4991, 0.0562], ["Ga", 0.498, 0.8326, 0.0565], ["Ga", 0.4983, 0.3329, 0.0565], ["Ga", 0.6675, 0.6657, 0.0566], ["Ga", 0.8344, 0.0002, 0.0579], ["Ga", 0.6666, 0.1656, 0.0578], ["Ga", 0.8339, 0.5007, 0.0562], ["Ga", 1.0, 0.8322, 0.0558], ["Ga", 0.9996, 0.3333, 0.057], ["N", 0.0, 0.5, 0.0705], ["N", 0.1667, 0.8333, 0.0705], ["N", 0.0, 0.0, 0.0705], ["N", 0.1667, 0.3333, 0.0705], ["N", 0.3333, 0.6667, 0.0705], ["N", 0.3333, 0.1667, 0.0705], ["N", 0.5, 0.5, 0.0705], ["N", 0.6667, 0.8333, 0.0705], ["N", 0.5, 0.0, 0.0705], ["N", 0.6667, 0.3333, 0.0705], ["N", 0.8333, 0.6667, 0.0705], ["N", 0.8333, 0.1667, 0.0705], ["Ga", 0.0, 0.5, 0.1131], ["Ga", 0.1667, 0.8333, 0.1131], ["Ga", 0.0, 0.0, 0.1131], ["Ga", 0.1667, 0.3333, 0.1131], ["Ga", 0.3333, 0.6667, 0.1131], ["Ga", 0.3333, 0.1667, 0.1131], ["Ga", 0.5, 0.5, 0.1131], ["Ga", 0.6667, 0.8333, 0.1131], ["Ga", 0.5, 0.0, 0.1131], ["Ga", 0.6667, 0.3333, 0.1131], ["Ga", 0.8333, 0.6667, 0.1131], ["Ga", 0.8333, 0.1667, 0.1131], ["N", 0.1667, 0.6667, 0.1271], ["N", 0.3333, 1.0, 0.1271], ["N", 0.1667, 0.1667, 0.1271], ["N", 0.3333, 0.5, 0.1271], ["N", 0.5, 0.8333, 0.1271], ["N", 0.5, 0.3333, 0.1271], ["N", 0.6667, 0.6667, 0.1271], ["N", 0.8333, 1.0, 0.1271], ["N", 0.6667, 0.1667, 0.1271], ["N", 0.8333, 0.5, 0.1271], ["N", 0.0, 0.8333, 0.1271], ["N", 1.0, 0.3333, 0.1271], ["Ga", 0.1667, 0.6667, 0.1697], ["Ga", 0.3333, 1.0, 0.1697], ["Ga", 0.1667, 0.1667, 0.1697], ["Ga", 0.3333, 0.5, 0.1697], ["Ga", 0.5, 0.8333, 0.1697], ["Ga", 0.5, 0.3333, 0.1697], ["Ga", 0.6667, 0.6667, 0.1697], ["Ga", 0.8333, 1.0, 0.1697], ["Ga", 0.6667, 0.1667, 0.1697], ["Ga", 0.8333, 0.5, 0.1697], ["Ga", 0.0, 0.8333, 0.1697], ["Ga", 1.0, 0.3333, 0.1697], ["N", 0.0, 0.5, 0.1836], ["N", 0.1667, 0.8333, 0.1836], ["N", 0.0, 0.0, 0.1836], ["N", 0.1667, 0.3333, 0.1836], ["N", 0.3333, 0.6667, 0.1836], ["N", 0.3333, 0.1667, 0.1836], ["N", 0.5, 0.5, 0.1836], ["N", 0.6667, 0.8333, 0.1836], ["N", 0.5, 0.0, 0.1836], ["N", 0.6667, 0.3333, 0.1836], ["N", 0.8333, 0.6667, 0.1836], ["N", 0.8333, 0.1667, 0.1836], ["Ga", 0.0, 0.5, 0.2263], ["Ga", 0.1667, 0.8333, 0.2263], ["Ga", 0.0, 0.0, 0.2263], ["Ga", 0.1667, 0.3333, 0.2263], ["Ga", 0.3333, 0.6667, 0.2263], ["Ga", 0.3333, 0.1667, 0.2263], ["Ga", 0.5, 0.5, 0.2263], ["Ga", 0.6667, 0.8333, 0.2263], ["Ga", 0.5, 0.0, 0.2263], ["Ga", 0.6667, 0.3333, 0.2263], ["Ga", 0.8333, 0.6667, 0.2263], ["Ga", 0.8333, 0.1667, 0.2263], ["N", 0.1667, 0.6667, 0.2402], ["N", 0.3333, 1.0, 0.2402], ["N", 0.1667, 0.1667, 0.2402], ["N", 0.3333, 0.5, 0.2402], ["N", 0.5, 0.8333, 0.2402], ["N", 0.5, 0.3333, 0.2402], ["N", 0.6667, 0.6667, 0.2402], ["N", 0.8333, 1.0, 0.2402], ["N", 0.6667, 0.1667, 0.2402], ["N", 0.8333, 0.5, 0.2402], ["N", 0.0, 0.8333, 0.2402], ["N", 1.0, 0.3333, 0.2402], ["H", 0.3333, 1.0, 0.2624], ["H", 0.1667, 0.1667, 0.2624], ["H", 0.3333, 0.5, 0.2624], ["H", 0.5, 0.8333, 0.2624], ["H", 0.6667, 0.6667, 0.2624], ["H", 0.6667, 0.1667, 0.2624], ["H", 0.8333, 0.5, 0.2624], ["H", 0.0, 0.8333, 0.2624], ["H", 1.0, 0.3333, 0.2624], ["O", 0.8712, 0.7271, 0.6505], ["O", 0.1481, 0.6526, 0.8075], ["O", 0.5126, 0.284, 0.7647], ["O", 0.3883, 0.6933, 0.6508], ["O", 0.3156, 0.893, 0.8121], ["O", 0.6455, 0.2905, 0.9641], ["La", 0.1951, 0.6899, 0.6769], ["B", 0.6024, 0.1691, 0.9476], ["O", 0.3199, 0.1705, 0.6515], ["La", 0.7568, 0.49, 0.6777], ["O", 0.0028, 0.8823, 0.6879], ["O", 0.0052, 0.0157, 0.9614], ["B", 0.7409, 0.9951, 0.9509], ["O", 0.6451, 0.974, 0.813], ["O", 0.3935, 0.0464, 0.8642], ["O", 0.6437, 0.8477, 0.647], ["O", 0.927, 0.5249, 0.7677], ["B", 0.3556, 0.1489, 0.8565], ["O", 0.8946, 0.7131, 0.7527], ["La", 0.9257, 0.4869, 0.8238], ["La", 0.1285, 0.9042, 0.7318], ["O", 0.6035, 0.0628, 0.7584], ["O", 0.9056, 0.9283, 0.8071], ["B", 0.065, 0.1463, 0.9477], ["La", 0.5369, 0.1258, 0.8066], ["La", 0.262, 0.268, 0.763], ["O", 0.2784, 0.6065, 0.9593], ["La", 0.4327, 0.8333, 0.9281], ["O", 0.5763, 0.3053, 0.7145], ["O", 0.7214, 0.9716, 0.9218], ["B", 0.4759, 0.2484, 0.7359], ["O", 0.8299, 0.6509, 0.9572], ["O", 0.5215, 0.5216, 0.9595], ["O", 0.6392, 0.1701, 0.8571], ["O", 0.0245, 0.5011, 0.9589], ["O", 0.0415, 0.0303, 0.7638], ["O", 0.0055, 0.187, 0.857], ["O", 0.118, 0.3022, 0.7215], ["O", 0.5337, 0.8362, 0.6904], ["La", 0.7634, 0.8592, 0.6913], ["La", 0.806, 0.4499, 0.9302], ["B", 0.988, 0.2193, 0.733], ["O", 0.9858, 0.5047, 0.6531], ["O", 0.7835, 0.8854, 0.8719], ["O", 0.7671, 0.3028, 0.8026], ["La", 0.8014, 0.1303, 0.8836], ["O", 0.5165, 0.5914, 0.802], ["B", 0.1495, 0.5413, 0.9454], ["O", 0.4981, 0.6677, 0.9069], ["O", 0.6418, 0.1898, 0.9196], ["O", 0.1204, 0.2752, 0.9625], ["O", 0.1926, 0.3902, 0.6538], ["O", 0.9253, 0.3775, 0.8983], ["B", 0.0025, 0.821, 0.6622], ["La", 0.1483, 0.5281, 0.7537], ["O", 0.1602, 0.52, 0.9154], ["La", 0.7536, 0.2972, 0.7476], ["B", 0.4239, 0.5878, 0.8835], ["O", 0.0921, 0.151, 0.919], ["B", 0.0617, 0.4632, 0.8918], ["O", 0.6685, 0.8249, 0.7434], ["La", 0.3361, 0.3788, 0.9335], ["O", 0.5239, 0.9374, 0.8762], ["O", 0.03, 0.6478, 0.7234], ["O", 0.3967, 0.644, 0.8593], ["O", 0.6537, 0.2893, 0.6515], ["B", 0.0313, 0.0211, 0.7938], ["O", 0.5229, 0.038, 0.9604], ["La", 0.6178, 0.7945, 0.8367], ["O", 0.9289, 0.1075, 0.6417], ["La", 0.3975, 0.4966, 0.6854], ["O", 0.861, 0.3704, 0.7053], ["O", 0.1417, 0.118, 0.81], ["O", 0.6689, 0.6253, 0.7037], ["La", 0.4516, 0.8425, 0.7364], ["O", 0.4122, 0.4557, 0.7371], ["O", 0.5489, 0.4982, 0.6514], ["B", 0.2324, 0.7834, 0.7943], ["O", 0.8106, 0.1239, 0.9627], ["O", 0.2482, 0.1393, 0.873], ["O", 0.2759, 0.6093, 0.7131], ["O", 0.2576, 0.8256, 0.9039], ["O", 0.4136, 0.236, 0.834], ["La", 0.6355, 0.6048, 0.753], ["O", 0.2664, 0.4435, 0.7955], ["La", 0.7412, 0.7536, 0.9228], ["La", 0.1875, 0.9745, 0.9275], ["O", 0.2177, 0.8464, 0.9614], ["O", 0.9831, 0.6951, 0.8567], ["O", 0.1256, 0.8405, 0.6502], ["O", 0.1062, 0.5003, 0.8639], ["O", 0.4837, 0.9456, 0.6497], ["La", 0.9718, 0.291, 0.6744], ["O", 0.8815, 0.1083, 0.7187], ["O", 0.2284, 0.7976, 0.7648], ["O", 0.9629, 0.2593, 0.7603], ["O", 0.3838, 0.6707, 0.7754], ["O", 0.6761, 0.8636, 0.9646], ["La", 0.7871, 0.0134, 0.7725], ["O", 0.3787, 0.4474, 0.884], ["O", 0.794, 0.589, 0.8921], ["O", 0.976, 0.8206, 0.8986], ["O", 0.3396, 0.1511, 0.7288], ["B", 0.9191, 0.6979, 0.8821], ["La", 0.4413, 0.1109, 0.6774], ["B", 0.5241, 0.0561, 0.8673], ["O", 0.325, 0.1807, 0.958], ["B", 0.3921, 0.5711, 0.7912], ["O", 0.3022, 0.8946, 0.7053], ["La", 0.2557, 0.7631, 0.8574], ["B", 0.9475, 0.6278, 0.7476], ["La", 0.009, 0.9795, 0.8562], ["La", 0.2321, 0.3349, 0.8442], ["B", 0.5147, 0.8345, 0.6591]]}, "structure_after_r2scan": {"lattice_angstrom": [[9.567, 5.524, 0.0], [-9.567, 5.524, 0.0], [0.0, 0.0, 45.914]], "sites_fractional": [["Ga", 0.9984, 0.5038, 0.6126], ["Ga", 0.1643, 0.8411, 0.6094], ["Ga", 0.9941, 0.0198, 0.6105], ["Ga", 0.1764, 0.3457, 0.6141], ["Ga", 0.3426, 0.6695, 0.6103], ["Ga", 0.3327, 0.1708, 0.6119], ["Ga", 0.51, 0.4987, 0.6126], ["Ga", 0.6634, 0.8328, 0.6079], ["Ga", 0.5016, 0.995, 0.6098], ["Ga", 0.6652, 0.3272, 0.6119], ["Ga", 0.8388, 0.6792, 0.6097], ["Ga", 0.8408, 0.1577, 0.6096], ["N", 0.1696, 0.6711, 0.5989], ["N", 0.336, 0.0032, 0.5975], ["N", 0.1677, 0.1757, 0.598], ["N", 0.3427, 0.5034, 0.5975], ["N", 0.4989, 0.8327, 0.5941], ["N", 0.5022, 0.3305, 0.5967], ["N", 0.6692, 0.6683, 0.5966], ["N", 0.8266, 0.9929, 0.5929], ["N", 0.6725, 0.1633, 0.5978], ["N", 0.8321, 0.5046, 0.5984], ["N", 0.002, 0.8489, 0.5965], ["N", 0.0029, 0.3379, 0.5986], ["Ga", 0.1673, 0.6669, 0.5553], ["Ga", 0.3342, 0.0012, 0.5549], ["Ga", 0.1671, 0.1684, 0.5552], ["Ga", 0.3348, 0.4998, 0.5552], ["Ga", 0.4997, 0.8332, 0.5531], ["Ga", 0.5002, 0.3332, 0.5549], ["Ga", 0.6663, 0.6662, 0.5545], ["Ga", 0.8327, 0.9989, 0.5523], ["Ga", 0.6677, 0.1662, 0.5549], ["Ga", 0.8328, 0.5002, 0.5553], ["Ga", 0.9998, 0.8359, 0.5543], ["Ga", 0.0013, 0.3344, 0.5555], ["N", 0.0, 0.5, 0.5406], ["N", 0.1667, 0.8333, 0.5406], ["N", 0.0, 0.0, 0.5406], ["N", 0.1667, 0.3333, 0.5406], ["N", 0.3333, 0.6667, 0.5406], ["N", 0.3333, 0.1667, 0.5406], ["N", 0.5, 0.5, 0.5406], ["N", 0.6667, 0.8333, 0.5406], ["N", 0.5, 0.0, 0.5406], ["N", 0.6667, 0.3333, 0.5406], ["N", 0.8333, 0.6667, 0.5406], ["N", 0.8333, 0.1667, 0.5406], ["Ga", 0.0, 0.5, 0.498], ["Ga", 0.1667, 0.8333, 0.498], ["Ga", 0.0, 0.0, 0.498], ["Ga", 0.1667, 0.3333, 0.498], ["Ga", 0.3333, 0.6667, 0.498], ["Ga", 0.3333, 0.1667, 0.498], ["Ga", 0.5, 0.5, 0.498], ["Ga", 0.6667, 0.8333, 0.498], ["Ga", 0.5, 0.0, 0.498], ["Ga", 0.6667, 0.3333, 0.498], ["Ga", 0.8333, 0.6667, 0.498], ["Ga", 0.8333, 0.1667, 0.498], ["N", 0.1667, 0.6667, 0.484], ["N", 0.3333, 1.0, 0.484], ["N", 0.1667, 0.1667, 0.484], ["N", 0.3333, 0.5, 0.484], ["N", 0.5, 0.8333, 0.484], ["N", 0.5, 0.3333, 0.484], ["N", 0.6667, 0.6667, 0.484], ["N", 0.8333, 1.0, 0.484], ["N", 0.6667, 0.1667, 0.484], ["N", 0.8333, 0.5, 0.484], ["N", 0.0, 0.8333, 0.484], ["N", 1.0, 0.3333, 0.484], ["Ga", 0.1667, 0.6667, 0.4414], ["Ga", 0.3333, 1.0, 0.4414], ["Ga", 0.1667, 0.1667, 0.4414], ["Ga", 0.3333, 0.5, 0.4414], ["Ga", 0.5, 0.8333, 0.4414], ["Ga", 0.5, 0.3333, 0.4414], ["Ga", 0.6667, 0.6667, 0.4414], ["Ga", 0.8333, 1.0, 0.4414], ["Ga", 0.6667, 0.1667, 0.4414], ["Ga", 0.8333, 0.5, 0.4414], ["Ga", 0.0, 0.8333, 0.4414], ["Ga", 1.0, 0.3333, 0.4414], ["N", 0.0, 0.5, 0.4275], ["N", 0.1667, 0.8333, 0.4275], ["N", 0.0, 0.0, 0.4275], ["N", 0.1667, 0.3333, 0.4275], ["N", 0.3333, 0.6667, 0.4275], ["N", 0.3333, 0.1667, 0.4275], ["N", 0.5, 0.5, 0.4275], ["N", 0.6667, 0.8333, 0.4275], ["N", 0.5, 0.0, 0.4275], ["N", 0.6667, 0.3333, 0.4275], ["N", 0.8333, 0.6667, 0.4275], ["N", 0.8333, 0.1667, 0.4275], ["Ga", 0.0, 0.5, 0.3848], ["Ga", 0.1667, 0.8333, 0.3848], ["Ga", 0.0, 0.0, 0.3848], ["Ga", 0.1667, 0.3333, 0.3848], ["Ga", 0.3333, 0.6667, 0.3848], ["Ga", 0.3333, 0.1667, 0.3848], ["Ga", 0.5, 0.5, 0.3848], ["Ga", 0.6667, 0.8333, 0.3848], ["Ga", 0.5, 0.0, 0.3848], ["Ga", 0.6667, 0.3333, 0.3848], ["Ga", 0.8333, 0.6667, 0.3848], ["Ga", 0.8333, 0.1667, 0.3848], ["N", 0.1667, 0.6667, 0.3709], ["N", 0.3333, 1.0, 0.3709], ["N", 0.1667, 0.1667, 0.3709], ["N", 0.3333, 0.5, 0.3709], ["N", 0.5, 0.8333, 0.3709], ["N", 0.5, 0.3333, 0.3709], ["N", 0.6667, 0.6667, 0.3709], ["N", 0.8333, 1.0, 0.3709], ["N", 0.6667, 0.1667, 0.3709], ["N", 0.8333, 0.5, 0.3709], ["N", 0.0, 0.8333, 0.3709], ["N", 1.0, 0.3333, 0.3709], ["H", 0.3333, 1.0, 0.3487], ["H", 0.1667, 0.1667, 0.3487], ["H", 0.3333, 0.5, 0.3487], ["H", 0.5, 0.8333, 0.3487], ["H", 0.6667, 0.6667, 0.3487], ["H", 0.6667, 0.1667, 0.3487], ["H", 0.8333, 0.5, 0.3487], ["H", 0.0, 0.8333, 0.3487], ["H", 1.0, 0.3333, 0.3487], ["Ga", 0.0025, 0.5004, 0.0002], ["Ga", 0.1702, 0.8342, 0.9993], ["Ga", 0.9992, 0.9977, 0.0014], ["Ga", 0.1574, 0.3211, 0.0017], ["Ga", 0.3232, 0.6562, 0.0], ["Ga", 0.3332, 0.1688, 0.998], ["Ga", 0.5052, 0.5022, 0.9987], ["Ga", 0.6663, 0.8335, 0.0035], ["Ga", 0.4977, 0.0028, 0.0009], ["Ga", 0.6616, 0.3261, 0.0034], ["Ga", 0.833, 0.6651, 0.997], ["Ga", 0.8303, 0.1611, 0.0022], ["N", 0.1647, 0.6649, 0.0146], ["N", 0.3341, 0.0043, 0.0142], ["N", 0.1663, 0.1618, 0.0152], ["N", 0.3295, 0.4927, 0.0129], ["N", 0.4914, 0.8284, 0.0127], ["N", 0.4984, 0.3339, 0.0143], ["N", 0.6693, 0.6673, 0.0141], ["N", 0.8347, 0.9983, 0.0162], ["N", 0.6656, 0.1617, 0.016], ["N", 0.833, 0.4975, 0.0126], ["N", 0.9993, 0.8296, 0.0129], ["N", 0.9961, 0.3316, 0.0142], ["Ga", 0.1665, 0.667, 0.0567], ["Ga", 0.3332, 0.0013, 0.0562], ["Ga", 0.1673, 0.1657, 0.0569], ["Ga", 0.3333, 0.4989, 0.056], ["Ga", 0.4979, 0.8328, 0.0563], ["Ga", 0.4983, 0.333, 0.0564], ["Ga", 0.6675, 0.6659, 0.0564], ["Ga", 0.8344, 0.0002, 0.0577], ["Ga", 0.6664, 0.1656, 0.0576], ["Ga", 0.8339, 0.5007, 0.056], ["Ga", 0.9997, 0.8324, 0.0557], ["Ga", 0.9995, 0.3335, 0.0568], ["N", 0.0, 0.5, 0.0705], ["N", 0.1667, 0.8333, 0.0705], ["N", 0.0, 0.0, 0.0705], ["N", 0.1667, 0.3333, 0.0705], ["N", 0.3333, 0.6667, 0.0705], ["N", 0.3333, 0.1667, 0.0705], ["N", 0.5, 0.5, 0.0705], ["N", 0.6667, 0.8333, 0.0705], ["N", 0.5, 0.0, 0.0705], ["N", 0.6667, 0.3333, 0.0705], ["N", 0.8333, 0.6667, 0.0705], ["N", 0.8333, 0.1667, 0.0705], ["Ga", 0.0, 0.5, 0.1131], ["Ga", 0.1667, 0.8333, 0.1131], ["Ga", 0.0, 0.0, 0.1131], ["Ga", 0.1667, 0.3333, 0.1131], ["Ga", 0.3333, 0.6667, 0.1131], ["Ga", 0.3333, 0.1667, 0.1131], ["Ga", 0.5, 0.5, 0.1131], ["Ga", 0.6667, 0.8333, 0.1131], ["Ga", 0.5, 0.0, 0.1131], ["Ga", 0.6667, 0.3333, 0.1131], ["Ga", 0.8333, 0.6667, 0.1131], ["Ga", 0.8333, 0.1667, 0.1131], ["N", 0.1667, 0.6667, 0.1271], ["N", 0.3333, 1.0, 0.1271], ["N", 0.1667, 0.1667, 0.1271], ["N", 0.3333, 0.5, 0.1271], ["N", 0.5, 0.8333, 0.1271], ["N", 0.5, 0.3333, 0.1271], ["N", 0.6667, 0.6667, 0.1271], ["N", 0.8333, 1.0, 0.1271], ["N", 0.6667, 0.1667, 0.1271], ["N", 0.8333, 0.5, 0.1271], ["N", 0.0, 0.8333, 0.1271], ["N", 1.0, 0.3333, 0.1271], ["Ga", 0.1667, 0.6667, 0.1697], ["Ga", 0.3333, 1.0, 0.1697], ["Ga", 0.1667, 0.1667, 0.1697], ["Ga", 0.3333, 0.5, 0.1697], ["Ga", 0.5, 0.8333, 0.1697], ["Ga", 0.5, 0.3333, 0.1697], ["Ga", 0.6667, 0.6667, 0.1697], ["Ga", 0.8333, 1.0, 0.1697], ["Ga", 0.6667, 0.1667, 0.1697], ["Ga", 0.8333, 0.5, 0.1697], ["Ga", 0.0, 0.8333, 0.1697], ["Ga", 1.0, 0.3333, 0.1697], ["N", 0.0, 0.5, 0.1836], ["N", 0.1667, 0.8333, 0.1836], ["N", 0.0, 0.0, 0.1836], ["N", 0.1667, 0.3333, 0.1836], ["N", 0.3333, 0.6667, 0.1836], ["N", 0.3333, 0.1667, 0.1836], ["N", 0.5, 0.5, 0.1836], ["N", 0.6667, 0.8333, 0.1836], ["N", 0.5, 0.0, 0.1836], ["N", 0.6667, 0.3333, 0.1836], ["N", 0.8333, 0.6667, 0.1836], ["N", 0.8333, 0.1667, 0.1836], ["Ga", 0.0, 0.5, 0.2263], ["Ga", 0.1667, 0.8333, 0.2263], ["Ga", 0.0, 0.0, 0.2263], ["Ga", 0.1667, 0.3333, 0.2263], ["Ga", 0.3333, 0.6667, 0.2263], ["Ga", 0.3333, 0.1667, 0.2263], ["Ga", 0.5, 0.5, 0.2263], ["Ga", 0.6667, 0.8333, 0.2263], ["Ga", 0.5, 0.0, 0.2263], ["Ga", 0.6667, 0.3333, 0.2263], ["Ga", 0.8333, 0.6667, 0.2263], ["Ga", 0.8333, 0.1667, 0.2263], ["N", 0.1667, 0.6667, 0.2402], ["N", 0.3333, 1.0, 0.2402], ["N", 0.1667, 0.1667, 0.2402], ["N", 0.3333, 0.5, 0.2402], ["N", 0.5, 0.8333, 0.2402], ["N", 0.5, 0.3333, 0.2402], ["N", 0.6667, 0.6667, 0.2402], ["N", 0.8333, 1.0, 0.2402], ["N", 0.6667, 0.1667, 0.2402], ["N", 0.8333, 0.5, 0.2402], ["N", 0.0, 0.8333, 0.2402], ["N", 1.0, 0.3333, 0.2402], ["H", 0.3333, 1.0, 0.2624], ["H", 0.1667, 0.1667, 0.2624], ["H", 0.3333, 0.5, 0.2624], ["H", 0.5, 0.8333, 0.2624], ["H", 0.6667, 0.6667, 0.2624], ["H", 0.6667, 0.1667, 0.2624], ["H", 0.8333, 0.5, 0.2624], ["H", 0.0, 0.8333, 0.2624], ["H", 1.0, 0.3333, 0.2624], ["O", 0.873, 0.7303, 0.6501], ["O", 0.1502, 0.6619, 0.8063], ["O", 0.5171, 0.2946, 0.7642], ["O", 0.391, 0.6995, 0.6502], ["O", 0.3212, 0.9007, 0.8115], ["O", 0.646, 0.291, 0.9639], ["La", 0.1988, 0.6967, 0.6772], ["B", 0.5984, 0.1689, 0.9473], ["O", 0.3227, 0.168, 0.6511], ["La", 0.763, 0.4959, 0.6781], ["O", 0.0061, 0.8921, 0.6865], ["O", 0.002, 0.0148, 0.9608], ["B", 0.7425, 0.9997, 0.9509], ["O", 0.6523, 0.9809, 0.8134], ["O", 0.4108, 0.0547, 0.8629], ["O", 0.6467, 0.8534, 0.647], ["O", 0.931, 0.5371, 0.7658], ["B", 0.3707, 0.1574, 0.8574], ["O", 0.899, 0.7244, 0.7498], ["La", 0.9252, 0.5048, 0.8235], ["La", 0.1342, 0.9153, 0.7305], ["O", 0.6114, 0.0714, 0.7587], ["O", 0.9209, 0.9368, 0.8064], ["B", 0.0611, 0.1458, 0.9472], ["La", 0.5452, 0.1328, 0.8075], ["La", 0.2681, 0.2784, 0.7619], ["O", 0.2831, 0.6142, 0.959], ["La", 0.4451, 0.8402, 0.9261], ["O", 0.5845, 0.3181, 0.7141], ["O", 0.7253, 0.9786, 0.9216], ["B", 0.4825, 0.2604, 0.7354], ["O", 0.8295, 0.6529, 0.9571], ["O", 0.5178, 0.5203, 0.9594], ["O", 0.6576, 0.1757, 0.8577], ["O", 0.0278, 0.5081, 0.9586], ["O", 0.053, 0.0412, 0.763], ["O", 0.0231, 0.1969, 0.8561], ["O", 0.1221, 0.3119, 0.722], ["O", 0.5344, 0.8412, 0.6901], ["La", 0.768, 0.87, 0.6918], ["La", 0.806, 0.4527, 0.9302], ["B", 0.9918, 0.2267, 0.7335], ["O", 0.9904, 0.5095, 0.6527], ["O", 0.7986, 0.8976, 0.8722], ["O", 0.7693, 0.3195, 0.8022], ["La", 0.8235, 0.1407, 0.8838], ["O", 0.5279, 0.6121, 0.802], ["B", 0.1542, 0.553, 0.9452], ["O", 0.5149, 0.6798, 0.9041], ["O", 0.6321, 0.1877, 0.919], ["O", 0.1169, 0.2747, 0.9622], ["O", 0.2, 0.3963, 0.6533], ["O", 0.9318, 0.3808, 0.9007], ["B", 0.0043, 0.8255, 0.6615], ["La", 0.1509, 0.5357, 0.7538], ["O", 0.1669, 0.5382, 0.915], ["La", 0.7582, 0.3063, 0.7476], ["B", 0.4288, 0.5905, 0.8829], ["O", 0.0851, 0.1509, 0.9184], ["B", 0.0635, 0.4767, 0.8925], ["O", 0.675, 0.8355, 0.7427], ["La", 0.3327, 0.3816, 0.9339], ["O", 0.5334, 0.9381, 0.8746], ["O", 0.0341, 0.6575, 0.7211], ["O", 0.3906, 0.638, 0.8588], ["O", 0.661, 0.2955, 0.6512], ["B", 0.0453, 0.0312, 0.7931], ["O", 0.5184, 0.0372, 0.9602], ["La", 0.6195, 0.8046, 0.8396], ["O", 0.9283, 0.1098, 0.6421], ["La", 0.4077, 0.5121, 0.6856], ["O", 0.8678, 0.375, 0.705], ["O", 0.1577, 0.1276, 0.8091], ["O", 0.6721, 0.6346, 0.703], ["La", 0.4566, 0.8532, 0.7366], ["O", 0.4194, 0.4663, 0.7362], ["O", 0.5507, 0.4993, 0.651], ["B", 0.2359, 0.7929, 0.7935], ["O", 0.8102, 0.1281, 0.9628], ["O", 0.2599, 0.1405, 0.8738], ["O", 0.2782, 0.6163, 0.7132], ["O", 0.2731, 0.8421, 0.9029], ["O", 0.429, 0.2509, 0.8359], ["La", 0.6411, 0.6143, 0.7527], ["O", 0.2795, 0.4537, 0.7953], ["La", 0.7561, 0.7671, 0.9224], ["La", 0.1966, 0.982, 0.9274], ["O", 0.206, 0.8445, 0.9611], ["O", 0.9914, 0.7176, 0.8555], ["O", 0.1269, 0.8429, 0.6495], ["O", 0.096, 0.5168, 0.8645], ["O", 0.4878, 0.9524, 0.6494], ["La", 0.9816, 0.2971, 0.675], ["O", 0.8879, 0.1155, 0.7186], ["O", 0.2318, 0.8095, 0.764], ["O", 0.9657, 0.2657, 0.7607], ["O", 0.3864, 0.6793, 0.7748], ["O", 0.6769, 0.8672, 0.964], ["La", 0.795, 0.0195, 0.7733], ["O", 0.3844, 0.4507, 0.8849], ["O", 0.808, 0.5976, 0.8919], ["O", 0.9864, 0.8301, 0.8992], ["O", 0.3471, 0.1626, 0.7276], ["B", 0.9299, 0.7105, 0.882], ["La", 0.4499, 0.1201, 0.6778], ["B", 0.54, 0.0622, 0.8671], ["O", 0.3252, 0.1852, 0.9582], ["B", 0.4009, 0.5849, 0.7912], ["O", 0.3087, 0.9044, 0.7046], ["La", 0.2602, 0.7708, 0.8567], ["B", 0.952, 0.6386, 0.7453], ["La", 0.0223, 0.9859, 0.8555], ["La", 0.2508, 0.3411, 0.8431], ["B", 0.5175, 0.8404, 0.659]]}, "definitions": "The barrier for holes is the channel's valence edge less the insulator's, and that for electrons is the insulator's conduction edge less the channel's. By our own rule, the glass's valence edge passes over one filled level for every 20 anions, which in oxides usually puts it 0.2 to 0.7 eV under the highest, and with nitrogen can put it further. Its conduction edge passes over up to as many empty levels that are spread over fewer than ten atoms.", "run_times": ["r²SCAN and HSE06 on the channel's crystal (4 atoms): 11 s on 16 vCPUs (Intel Xeon).", "melt, quench and vibrations of the glass with PET-MAD, 6 runs (100 atoms): 2,052 to 2,520 s each on 4 vCPUs (AMD EPYC).", "r²SCAN relaxation of the glass in the DFT code, 6 runs (100 atoms): 241 to 827 s each on 16 vCPUs (AMD EPYC).", "levels of the glass in the DFT code, once with HSE06 and twice with dielectric-dependent PBE0, 6 runs (100 atoms): 228 to 467 s each on 16 vCPUs (AMD EPYC).", "melt and quench of the insulator on the channel with PET-MAD, 10 runs (282 atoms): 700 to 1,609 s each on 16 vCPUs (AMD EPYC, Intel Xeon).", "r²SCAN relaxation of the stack in the DFT code, 10 runs (372 atoms): 352 to 2,096 s each on 16 vCPUs (AMD EPYC, Intel Xeon)."]}